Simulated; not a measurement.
{"formula": "WRhP2", "space_group": "P6_3/mmc", "property": "plasma frequency and Fermi velocity", "method": {"name": "r²SCAN", "program": "The DFT code and BoltzTraP2 26.3.1", "known_error": "In our tests on 28 metals, its plasma frequencies missed the measured ones by 13% in the median and were mostly too high, most of all in the magnets Fe and FeSn, at 1.7 and 2.6 times the measured."}, "notes": ["BoltzTraP2 interpolated the bands from 160 irreducible k-points. The sums over the Fermi surface are at 300 K, without spin–orbit coupling. The plasma frequency is Drude's, unscreened. All electrons are taken to have one mean free path λ, which isn't calculated. Correlations that make electrons heavier are left out."], "values": {"plasma_frequency_eV": 4.42, "rms_fermi_velocity_1e5_m_per_s": 4.9, "resistivity_times_mean_free_path_1e-16_ohm_m2": 13.3, "lowest_plasma_frequency_eV": 4.0, "highest_plasma_frequency_eV": 5.17, "resistivity_times_mean_free_path_along_best_axis_1e-16_ohm_m2": 11.6, "resistivity_times_mean_free_path_along_worst_axis_1e-16_ohm_m2": 14.4}, "structure": {"cell": {"a": 3.379, "c": 11.712}, "sites": [["W", "2b", 0, 0, 0.25], ["Rh", "2a", 0, 0, 0], ["P", "4f", "1/3", "2/3", 0.1209]], "relaxed_in": "r²SCAN", "starting_structure": "a calculated one from the Alexandria database"}, "ground_state": {"method": "r²SCAN", "program": "dft", "energy_above_hull_meV_per_atom": 58, "magnetic_order": "none"}, "notes_on_the_results": {"notes": ["The plasma frequency is 4.00 eV in the ab plane and 5.17 along c, with a root mean square of 4.42. On their own k-mesh, these sums have 0.45 states per eV and atom at the Fermi level.", "The resistivity times λ is 14.4 × 10⁻¹⁶ Ω m² in the ab plane and 11.6 along c, with a harmonic mean of 13.3."]}, "run_times": {"this_property": ["r²SCAN single point with band energies, 2 runs (8 atoms, 576 k-points): 11 s (bands at 72 k-points) and 12 s (bands at 160 k-points) on 4 vCPUs (AMD EPYC).", "r²SCAN single point with band energies (8 atoms, 576 k-points, bands at 320 k-points): 5 s on 16 vCPUs (AMD EPYC).", "BoltzTraP2, band interpolation and Boltzmann transport, 2 runs (8 atoms, 3 bands): 5 s (72 irreducible k-points) and 5 s (160 irreducible k-points) on 4 vCPUs (AMD EPYC).", "Together these used 3.5 vCPU-minutes."]}}